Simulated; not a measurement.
{"formula": "Li2Ti6O13", "space_group": "C2/m", "property": "band gap", "method": {"name": "HSE06, without phonons or spin–orbit coupling, but for the values that name the coupling", "program": "dft"}, "notes": ["HSE06's band edges were sought on its k-mesh, at points where the ground state's bands lie at or near their edges, and where its own levels pointed to a narrower gap. So a place that symmetry doesn't fix is usually taken from those bands, and is only rough.", "Coordinates of k are in the reciprocal axes of the conventional cell."], "structure": {"cell": {"a": 15.377, "b": 3.743, "c": 9.163, "beta": 99.5}, "sites": [["Li", "4i", 0.049, 0, 0.7527], ["Ti", "4i", 0.115, 0, 0.0939], ["Ti", "4i", 0.167, 0, 0.4354], ["Ti", "4i", 0.2295, 0, 0.7711], ["O", "2a", 0, 0, 0], ["O", "4i", 0.0736, 0, 0.2879], ["O", "4i", 0.1292, 0, 0.6129], ["O", "4i", 0.1584, 0, 0.9049], ["O", "4i", 0.2389, 0, 0.2432], ["O", "4i", 0.2958, 0, 0.5725], ["O", "4i", 0.3531, 0, 0.8878]], "relaxed_in": "r²SCAN", "starting_structure": "a measured one from the Crystallography Open Database"}, "values": {"band_gap_eV": 4.63, "gap_type": "direct", "valence_top_at": "near k = (0.92, 0.36, 0)", "conduction_bottom_at": "near k = (0.92, 0.36, 0)", "least_direct_gap_eV": 4.63, "band_gap_with_spin_orbit_eV": 4.63}, "measured": ["Measured: band gap 3.52 eV (powder)."], "ground_state": {"method": "r²SCAN", "program": "dft", "energy_above_hull_meV_per_atom": 27, "band_gap_eV": 3.43, "magnetic_order": "none"}, "notes_on_the_results": {"notes": ["The conduction bands are as low at the zone-boundary point k = (0.5, 0.5, −0.5), to within 0.01 eV.", "Spin–orbit coupling doesn't change the gap in r²SCAN on this structure, and so is taken not to change HSE06's."], "on_the_method": {"known_error": "In our tests on 35 oxides of early transition metals to which it gave over 4 eV, HSE06's gap was always wider than the measured one, mostly an edge of absorption, by 1.0 eV on average."}}, "run_times": {"this_property": ["HSE06 single point with band energies (21 atoms, 25 k-points, bands at 8 k-points): 33 s on 16 vCPUs (AMD EPYC).", "r²SCAN+SOC single point with band energies (21 atoms, 36 k-points, with a search for the band edges over many further k-points): 14 s on 16 vCPUs (AMD EPYC).", "Together these used 13 vCPU-minutes.", "Of these, the runs added for a study of the band edges with spin–orbit coupling (methods run: r²SCAN+SOC) used 3.7 vCPU-minutes.", "A calculation may also rest on runs that weren't added for it."]}}